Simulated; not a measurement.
{"material": "amorphous SiO₂/largely crystalline HfO₂ with an oxide layer of 75% Al and 25% Ag", "family": "dipole layers between amorphous silica and largely crystalline hafnia", "design": {"dopant": "Al", "codopant": "Ag", "share": 25}, "added_cations_1e14_per_cm2": {"Ag": 1.81, "Al": 5.44}, "method": "Learned potentials made this structure. NEP89 quenched the two films, and PET-MAD relaxed them, and then, with every mass set to 25 u, melted the middle of the stack at 5000 K, held it at 3200 K for 4.5 ps, cooled it to 1400 K in 9 ps and then to 100 K, and relaxed it. r²SCAN at 500 eV (PAW, Γ point, dipole correction) then relaxed it for up to 12 steps, towards 0.12 eV/Å. Atoms tagged 0 stayed where the potentials put them, and those tagged 2 moved as one body. The undoped stacks' and crystalline oxides' values were calculated beforehand in the DFT code, with the same PAW files. A threshold shift is the vacuum step of a blank, which is the same stack with a layer of HfO₂, less this stack's.", "check_against_measurements": "This method missed its check: for six elements, differences between mean shifts were 0.32 V off, where 0.25 was allowed and predicting no change gives 0.44. That supports a large change's direction, and not its size. The other quantities are unchecked. No measured shift was compared for Ag. Measured with Al alone, in other stacks: +40 mV for each 10¹⁴/cm² (Suarez-Segovia et al., IEEE Electron Device Letters), and +0.12 V for 0.56 nm of its oxide (Zheng et al., IEEE Transactions on Electron Devices, 2022).", "limits": "There is no silicon channel, gate metal or fixed charge, and the layer was put at the interface by hand. The potentials have no explicit long-range electrostatics. PET-MAD's energies favour large dipoles more than r²SCAN's do, so it probably exaggerates differences between layers. The slab's free faces can set its gap. The melt's height is fixed by an assumed volume for each oxide, which the added thickness mostly repeats.", "note": "This is one small glass. Its step scatters from glass to glass by 0.6 to 1.2 V, depending on the layer, so only the mean of many is a prediction. A state's shares are as the DFT code divides it among the atoms, and another division would give other shares.", "zero_of_the_shifts": "The blank only adds HfO₂ to HfO₂, which should shift nothing, yet its vacuum step lies 0.26 ± 0.05 V from that of the stack with no layer, for an unknown cause. So the zero of these shifts is unsure by about that much, and those from the blank were mostly more negative than the measured ones.", "threshold_shift_of_all_cells_V": {"mean": -0.353, "standard_error": 0.078, "cells": 125, "mean_from_the_stack_with_no_layer": -0.095}, "r2SCAN": {"vacuum_step_hafnia_less_silica_eV": 0.269, "slab_gap_eV": 1.115, "highest_filled_state_shares": {"Si": 0.01, "O": 0.4, "Hf": 0.03, "Al": 0.01, "Ag": 0.57}, "lowest_empty_state_shares": {"Si": 0.17, "O": 0.42, "Hf": 0.0, "Al": 0.01, "Ag": 0.4}, "threshold_shift_V": -1.51, "largest_force_left_eV_per_angstrom": 0.12, "dopants": {"Ag": {"effective_coordination_number": 3.24, "oxygen_bond_angstrom": 2.372, "share_of_its_oxygens_on_Si": 0.57, "share_of_its_oxygens_on_Hf": 0.43}, "Al": {"effective_coordination_number": 4.28, "oxygen_bond_angstrom": 1.803, "share_of_its_oxygens_on_Si": 0.5, "share_of_its_oxygens_on_Hf": 0.58}}, "Si_O_Si_bridges": 40, "oxygens_on_one_Si": 15, "O_O_bonds": 0}, "structure_from_the_learned_potentials": {"cell_angstrom": [10.5, 10.5, 29.0], "elements": "Si Si O O O O Si Si O Si Si Si O O Si O O O O O Si Si Si O Si Si O O Si Si O Si O O O O O Si Si O O O O O O O O O O O Si O Si O O O Si O O O Si O O O O O O O O Si Si O O O O O Hf Hf Hf O O O Hf O O O O O Hf O Hf O Hf O O O O Hf O O Hf O Hf Hf Hf O O Hf Hf O Hf O O O O O Hf O O O O O Hf Hf Hf O Hf O Hf O O O O O O Hf O O O O O Hf O Hf Al Ag O O O Al O O O Al O Al Ag Al O Al O O", "tags": "111011101000100000101010100111110001000011100110010010100101111001100101112111111212122221212121122212221112112222121112212121122211112222221121111111111111111111", "positions_angstrom": [[3.152, 9.467, 14.752], [8.215, 0.992, 9.484], [2.002, 5.731, 9.792], [2.651, 1.291, 7.489], [0.058, 7.89, 14.466], [8.421, 2.484, 13.649], [5.666, 8.424, 11.491], [8.625, 1.405, 6.379], [4.79, 4.929, 13.654], [2.862, 2.906, 7.419], [1.826, 6.92, 8.772], [10.411, 3.842, 6.33], [7.193, 4.12, 15.331], [6.499, 3.457, 7.653], [7.624, 4.631, 7.697], [4.256, 3.054, 6.498], [7.015, 5.874, 6.873], [8.949, 10.359, 5.957], [3.771, 0.351, 14.254], [7.37, 8.236, 5.831], [9.622, 2.874, 12.645], [3.783, 0.12, 7.526], [2.799, 4.406, 10.263], [3.461, 9.398, 6.495], [7.574, 2.577, 15.055], [7.291, 8.768, 9.037], [8.755, 1.414, 8.023], [7.543, 8.865, 15.563], [0.918, 8.027, 13.142], [7.69, 3.822, 10.54], [0.031, 1.589, 12.384], [5.09, 4.066, 12.276], [2.096, 7.242, 5.626], [6.136, 8.044, 8.147], [7.091, 1.838, 5.893], [2.251, 4.815, 13.967], [9.135, 4.276, 7.242], [0.604, 6.722, 6.113], [6.324, 7.329, 6.684], [3.176, 3.6, 8.878], [2.229, 9.618, 16.061], [1.99, 0.002, 10.933], [7.408, 2.289, 10.057], [7.843, 4.937, 9.261], [9.776, 2.42, 5.748], [6.93, 8.112, 10.532], [1.753, 8.285, 9.664], [1.421, 3.504, 6.913], [3.222, 7.095, 7.949], [1.002, 6.495, 12.415], [3.409, 7.758, 6.471], [8.639, 8.682, 8.078], [3.627, 4.645, 14.792], [4.869, 7.239, 5.962], [2.357, 8.678, 13.521], [10.0, 7.893, 5.848], [8.78, 8.806, 6.43], [4.174, 8.669, 11.045], [7.026, 10.352, 9.285], [9.112, 3.682, 11.29], [1.253, 4.878, 12.736], [6.584, 4.31, 11.626], [1.751, 3.982, 11.452], [5.224, 0.85, 7.302], [3.758, 9.966, 8.988], [10.434, 4.141, 13.31], [4.179, 4.681, 11.043], [0.204, 5.249, 5.493], [0.657, 6.54, 7.731], [2.853, 9.41, 10.191], [5.748, 2.313, 6.781], [9.405, 0.32, 10.314], [1.084, 4.118, 17.747], [6.036, 2.462, 19.804], [7.937, 2.48, 23.502], [4.412, 8.46, 15.147], [9.55, 8.039, 16.114], [5.283, 4.507, 19.296], [4.98, 7.65, 19.311], [3.576, 3.839, 18.244], [6.248, 1.678, 14.955], [2.687, 5.985, 23.495], [9.757, 7.644, 19.304], [10.379, 2.483, 23.445], [3.419, 0.926, 18.03], [7.939, 5.979, 23.497], [2.68, 9.484, 23.499], [10.332, 7.736, 21.488], [9.084, 7.732, 23.074], [1.102, 5.894, 19.735], [6.497, 9.48, 21.974], [0.942, 2.452, 19.93], [9.084, 0.729, 23.077], [6.859, 4.007, 17.989], [7.61, 4.227, 21.685], [9.373, 10.069, 16.618], [9.039, 6.097, 16.018], [3.831, 0.732, 23.075], [5.083, 0.73, 21.49], [7.612, 0.728, 21.688], [2.526, 5.642, 18.266], [5.083, 7.73, 21.488], [3.831, 7.733, 23.072], [3.833, 4.232, 23.076], [2.302, 2.44, 17.168], [6.258, 9.428, 19.806], [0.89, 2.197, 15.732], [1.247, 5.985, 21.968], [10.201, 0.715, 19.47], [6.343, 6.115, 19.97], [6.497, 5.979, 21.973], [7.611, 7.732, 21.686], [5.083, 4.231, 21.491], [10.334, 0.732, 21.489], [8.245, 7.66, 17.869], [10.38, 5.984, 23.442], [2.222, 9.469, 18.087], [0.446, 7.924, 17.697], [3.724, 9.384, 19.496], [2.361, 7.736, 21.68], [2.362, 0.735, 21.683], [3.769, 5.957, 19.768], [6.496, 2.478, 21.975], [7.231, 5.56, 16.665], [1.244, 9.485, 21.969], [8.886, 9.676, 19.253], [5.007, 0.508, 19.349], [10.375, 9.485, 23.444], [1.248, 2.484, 21.971], [2.686, 2.484, 23.5], [6.045, 6.648, 15.449], [6.113, 8.398, 12.965], [9.112, 5.731, 19.275], [0.818, 0.87, 17.785], [5.122, 9.48, 23.442], [9.084, 4.229, 23.072], [5.128, 2.48, 23.448], [5.13, 5.984, 23.448], [7.932, 9.481, 23.507], [2.362, 4.234, 21.685], [5.601, 8.556, 17.505], [10.29, 4.162, 19.38], [10.334, 4.23, 21.486], [7.398, 9.497, 17.634], [4.576, 7.137, 16.497], [10.284, 4.32, 15.699], [0.106, 8.964, 12.071], [4.749, 2.566, 12.692], [8.572, 2.102, 16.298], [6.166, 8.227, 14.724], [0.992, 9.544, 19.786], [3.465, 5.712, 16.004], [8.973, 2.404, 19.069], [7.335, 2.384, 18.401], [5.362, 6.058, 17.771], [4.642, 1.844, 14.298], [9.816, 7.254, 10.72], [10.117, 1.145, 16.361], [3.208, 7.576, 17.773], [0.274, 0.158, 11.427], [3.683, 3.077, 15.387], [6.548, 0.853, 17.958]]}, "structure_after_r2SCAN": {"cell_angstrom": [10.5, 10.5, 29.0], "elements": "Si Si O O O O Si Si O Si Si Si O O Si O O O O O Si Si Si O Si Si O O Si Si O Si O O O O O Si Si O O O O O O O O O O O Si O Si O O O Si O O O Si O O O O O O O O Si Si O O O O O Hf Hf Hf O O O Hf O O O O O Hf O Hf O Hf O O O O Hf O O Hf O Hf Hf Hf O O Hf Hf O Hf O O O O O Hf O O O O O Hf Hf Hf O Hf O Hf O O O O O O Hf O O O O O Hf O Hf Al Ag O O O Al O O O Al O Al Ag Al O Al O O", "tags": "111011101000100000101010100111110001000011100110010010100101111001100101112111111212122221212121122212221112112222121112212121122211112222221121111111111111111111", "positions_angstrom": [[3.29, 9.384, 14.586], [8.218, 0.985, 9.487], [2.008, 5.715, 9.762], [2.651, 1.291, 7.489], [0.2, 8.013, 14.377], [8.502, 2.399, 13.557], [5.738, 8.447, 11.495], [8.625, 1.405, 6.379], [4.833, 4.853, 13.578], [2.862, 2.906, 7.419], [1.826, 6.92, 8.772], [10.411, 3.842, 6.33], [7.377, 4.174, 15.157], [6.499, 3.457, 7.653], [7.624, 4.631, 7.697], [4.256, 3.054, 6.498], [7.015, 5.874, 6.873], [8.949, 10.359, 5.957], [3.902, 0.261, 14.055], [7.37, 8.236, 5.831], [9.694, 2.858, 12.579], [3.783, 0.12, 7.526], [2.828, 4.422, 10.248], [3.461, 9.398, 6.495], [7.608, 2.614, 14.917], [7.291, 8.768, 9.037], [8.755, 1.414, 8.023], [7.748, 8.864, 15.474], [1.017, 8.036, 13.03], [7.72, 3.801, 10.516], [0.138, 1.609, 12.305], [5.121, 4.04, 12.186], [2.096, 7.242, 5.626], [6.136, 8.044, 8.147], [7.091, 1.838, 5.893], [2.281, 4.862, 13.892], [9.135, 4.276, 7.242], [0.604, 6.722, 6.113], [6.324, 7.329, 6.684], [3.176, 3.6, 8.878], [2.358, 9.546, 15.877], [2.033, 0.018, 10.901], [7.39, 2.279, 10.033], [7.843, 4.937, 9.261], [9.776, 2.42, 5.748], [6.992, 8.085, 10.517], [1.793, 8.272, 9.676], [1.421, 3.504, 6.913], [3.222, 7.095, 7.949], [0.996, 6.498, 12.329], [3.409, 7.758, 6.471], [8.639, 8.682, 8.078], [3.652, 4.575, 14.685], [4.869, 7.239, 5.962], [2.506, 8.597, 13.337], [10.0, 7.893, 5.848], [8.78, 8.806, 6.43], [4.256, 8.674, 11.018], [7.026, 10.352, 9.285], [9.16, 3.634, 11.209], [1.269, 4.896, 12.676], [6.63, 4.304, 11.597], [1.801, 3.971, 11.426], [5.224, 0.85, 7.302], [3.758, 9.966, 8.988], [10.447, 4.162, 13.223], [4.231, 4.723, 10.974], [0.204, 5.249, 5.493], [0.657, 6.54, 7.731], [2.893, 9.394, 10.206], [5.748, 2.313, 6.781], [9.415, 0.321, 10.3], [1.26, 4.038, 17.598], [6.233, 2.335, 19.571], [8.134, 2.338, 23.285], [4.539, 8.388, 15.016], [9.655, 8.031, 15.998], [5.453, 4.342, 19.099], [5.115, 7.507, 19.143], [3.723, 3.698, 18.068], [6.255, 1.771, 14.788], [2.884, 5.843, 23.279], [9.94, 7.355, 19.134], [10.576, 2.341, 23.228], [3.593, 0.824, 17.85], [8.136, 5.837, 23.28], [2.877, 9.342, 23.283], [10.53, 7.594, 21.271], [9.28, 7.59, 22.858], [1.194, 5.82, 19.537], [6.694, 9.338, 21.758], [1.143, 2.277, 19.691], [9.281, 0.587, 22.86], [7.003, 3.895, 17.762], [7.807, 4.085, 21.468], [9.406, 10.112, 16.82], [9.168, 6.13, 15.733], [4.028, 0.589, 22.858], [5.28, 0.588, 21.273], [7.809, 0.586, 21.472], [2.696, 5.537, 18.1], [5.28, 7.587, 21.271], [4.028, 7.591, 22.855], [4.03, 4.09, 22.86], [2.398, 2.329, 17.067], [6.443, 9.314, 19.596], [0.846, 2.214, 15.684], [1.444, 5.843, 21.752], [10.345, 0.45, 19.256], [6.518, 5.968, 19.749], [6.694, 5.837, 21.757], [7.808, 7.589, 21.47], [5.28, 4.088, 21.275], [10.531, 0.589, 21.272], [8.36, 7.471, 17.706], [10.577, 5.842, 23.225], [2.436, 9.397, 17.917], [0.555, 7.827, 17.532], [3.924, 9.283, 19.316], [2.558, 7.593, 21.464], [2.559, 0.592, 21.466], [3.914, 5.815, 19.607], [6.693, 2.335, 21.758], [7.42, 5.566, 16.598], [1.441, 9.343, 21.753], [9.072, 9.358, 19.279], [5.176, 0.432, 19.15], [10.572, 9.343, 23.227], [1.445, 2.341, 21.755], [2.883, 2.342, 23.284], [6.223, 6.623, 15.334], [6.253, 8.472, 12.937], [9.232, 5.459, 18.894], [1.022, 0.732, 17.606], [5.319, 9.338, 23.226], [9.281, 4.086, 22.855], [5.325, 2.338, 23.232], [5.326, 5.842, 23.231], [8.129, 9.338, 23.291], [2.559, 4.091, 21.468], [5.75, 8.414, 17.342], [10.456, 3.95, 19.182], [10.531, 4.087, 21.27], [7.548, 9.343, 17.692], [4.723, 7.044, 16.35], [10.343, 4.316, 15.654], [0.172, 8.971, 11.984], [4.756, 2.522, 12.501], [8.507, 2.063, 16.22], [6.33, 8.238, 14.705], [1.23, 9.444, 19.589], [3.574, 5.621, 15.906], [9.185, 2.2, 18.753], [7.552, 2.252, 17.994], [5.473, 5.925, 17.599], [4.659, 1.806, 14.118], [9.522, 7.291, 10.964], [10.126, 1.158, 16.362], [3.349, 7.477, 17.614], [0.322, 0.161, 11.376], [3.666, 2.988, 15.197], [6.68, 0.71, 17.745]]}, "run_times": ["melt and quench of 2 cells with the learned potential PET-MAD, 64 runs (162 atoms): 2,179 to 6,500 s each on 4 vCPUs (AMD EPYC, Intel Xeon).", "r²SCAN relaxation, 127 runs (162 atoms): 92 to 948 s each on 16 vCPUs (AMD EPYC, Intel Xeon).", "HSE06 single point, 4 runs (162 atoms): 328 to 1,134 s each on 16 vCPUs (AMD EPYC, Intel Xeon)."]}